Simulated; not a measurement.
{"material": "amorphous HfTiO₄ on GaN", "family": "amorphous insulators on GaN and silicon carbide", "design": {"channel": "GaN", "host": "Ti", "guest": "Hf", "share": 0.5, "nitrogen": 0}, "what": "one periodic stack of amorphous HfTiO₄ and GaN(0001), with two interfaces", "formula": "Ga120Hf18Ti18H18N120O81", "method": "Quenched from the melt with the learned potential PET-MAD, and partly relaxed in r²SCAN with the channel's inner planes held. The barriers use this stack's line-up, HSE06 edges for the channel, and dielectric-dependent PBE0 edges for the vibrating glass. The channel is two mirrored halves, whose backs are capped with hydrogen and face each other across a gap.", "check_against_measurements": {"summary": "Barriers for holes were compared with 18 photoemission values from three groups, mostly of simple oxides on GaN. A change of insulator within one group's values was 0.63 eV off, against 1.03 eV for predicting no change, but among the metal oxides alone it was hardly better than predicting no change. Barriers for electrons failed the same check (1.6 eV off, no better than no change), and oxynitrides, the interface's own dipole and the other properties are unchecked.", "properties": {"barrier for holes": {"bar": "missed, with an error in a change of 0.63 eV, where 0.5 was allowed and predicting no change gives 1.03", "least_change_taken_as_resolved": "0.65 eV"}}, "failed": {"barrier for electrons": "an error in a change of 1.63 eV, against a bar of 0.50 and 1.60 for predicting no change"}}, "known_limit": "Against 12 measured cases on GaN and SiC, ten of this method's conduction edges were within about 0.8 eV, as often high as low. MgO's was about 3 eV too low, and that of an oxide of Al and Ti 1.5 eV too high. So a change in the barrier for electrons between insulators was no better than predicting none.", "caveats": ["By our own rule, a cell is partly crystallised if its cations' strongest Bragg peak is over half a perfect crystal's. Glassy ones have 0.15 to 0.4 of it, and some lie between.", "The hybrid's gaps of these glasses can miss those of real films by about 2 eV either way. Silica's is 9.9 eV against a measured 8.9 (Afanas'ev and Stesmans, 2000), and MgO's barriers on GaN are 2.3 eV for holes and 0.1 for electrons, against a measured 1.2 and 2.8 (Supardan and colleagues, 2019)."], "against_photoemission": "This very pair wasn't compared. In the check's HfO₂ on GaN, the barrier for holes is 0.31 eV above the median of 2 series of measurements (whose values span 1.3 eV). In the check's TiO₂ on GaN, the insulator's conduction edge over the channel's valence edge is 0.53 eV above one group's measured value, and the barrier for holes is 0.34 eV above one group's measured value. This design may miss by another amount.", "quench_ps": 13.8, "partly_crystallised": false, "strongest_bragg_peak_of_the_cations": 0.299, "barriers_ev": {"electrons": 1.524, "holes": 0.448}, "r2scan_gap_at_one_k_point_ev": 1.929, "largest_force_left_ev_angstrom": 0.124, "structure_from_learned_potential": {"lattice_angstrom": [[9.567, 5.524, 0.0], [-9.567, 5.524, 0.0], [0.0, 0.0, 46.554]], "sites_fractional": [["Ga", 0.999, 0.505, 0.6046], ["Ga", 0.1655, 0.8347, 0.6006], ["Ga", 0.9994, 0.0038, 0.5953], ["Ga", 0.1646, 0.3412, 0.6022], ["Ga", 0.3318, 0.6702, 0.6036], ["Ga", 0.3245, 0.1658, 0.6054], ["Ga", 0.4954, 0.5013, 0.603], ["Ga", 0.6647, 0.8391, 0.6049], ["Ga", 0.4964, 0.9971, 0.6036], ["Ga", 0.6629, 0.3326, 0.596], ["Ga", 0.8298, 0.6691, 0.6038], ["Ga", 0.8338, 0.1719, 0.602], ["N", 0.1638, 0.6676, 0.5882], ["N", 0.3332, 0.0054, 0.5896], ["N", 0.1645, 0.1729, 0.5881], ["N", 0.3326, 0.5051, 0.5883], ["N", 0.4987, 0.8342, 0.5887], ["N", 0.4943, 0.3309, 0.5894], ["N", 0.6639, 0.6704, 0.5905], ["N", 0.8323, 0.0036, 0.5884], ["N", 0.6616, 0.1647, 0.5885], ["N", 0.8305, 0.5012, 0.5892], ["N", 0.998, 0.8354, 0.5882], ["N", 0.9972, 0.3389, 0.5888], ["Ga", 0.1669, 0.666, 0.5469], ["Ga", 0.3342, 0.0015, 0.5474], ["Ga", 0.1683, 0.1692, 0.5461], ["Ga", 0.3334, 0.5015, 0.5469], ["Ga", 0.4994, 0.8327, 0.5473], ["Ga", 0.4975, 0.3329, 0.5466], ["Ga", 0.666, 0.6675, 0.5479], ["Ga", 0.8313, 0.9999, 0.5461], ["Ga", 0.6655, 0.1647, 0.5462], ["Ga", 0.8352, 0.5015, 0.5466], ["Ga", 0.9999, 0.8322, 0.5459], ["Ga", 0.0001, 0.3347, 0.5471], ["N", 0.0, 0.5, 0.5331], ["N", 0.1667, 0.8333, 0.5331], ["N", 0.0, 0.0, 0.5331], ["N", 0.1667, 0.3333, 0.5331], ["N", 0.3333, 0.6667, 0.5331], ["N", 0.3333, 0.1667, 0.5331], ["N", 0.5, 0.5, 0.5331], ["N", 0.6667, 0.8333, 0.5331], ["N", 0.5, 0.0, 0.5331], ["N", 0.6667, 0.3333, 0.5331], ["N", 0.8333, 0.6667, 0.5331], ["N", 0.8333, 0.1667, 0.5331], ["Ga", 0.0, 0.5, 0.4911], ["Ga", 0.1667, 0.8333, 0.4911], ["Ga", 0.0, 0.0, 0.4911], ["Ga", 0.1667, 0.3333, 0.4911], ["Ga", 0.3333, 0.6667, 0.4911], ["Ga", 0.3333, 0.1667, 0.4911], ["Ga", 0.5, 0.5, 0.4911], ["Ga", 0.6667, 0.8333, 0.4911], ["Ga", 0.5, 0.0, 0.4911], ["Ga", 0.6667, 0.3333, 0.4911], ["Ga", 0.8333, 0.6667, 0.4911], ["Ga", 0.8333, 0.1667, 0.4911], ["N", 0.1667, 0.6667, 0.4774], ["N", 0.3333, 1.0, 0.4774], ["N", 0.1667, 0.1667, 0.4774], ["N", 0.3333, 0.5, 0.4774], ["N", 0.5, 0.8333, 0.4774], ["N", 0.5, 0.3333, 0.4774], ["N", 0.6667, 0.6667, 0.4774], ["N", 0.8333, 1.0, 0.4774], ["N", 0.6667, 0.1667, 0.4774], ["N", 0.8333, 0.5, 0.4774], ["N", 0.0, 0.8333, 0.4774], ["N", 1.0, 0.3333, 0.4774], ["Ga", 0.1667, 0.6667, 0.4353], ["Ga", 0.3333, 1.0, 0.4353], ["Ga", 0.1667, 0.1667, 0.4353], ["Ga", 0.3333, 0.5, 0.4353], ["Ga", 0.5, 0.8333, 0.4353], ["Ga", 0.5, 0.3333, 0.4353], ["Ga", 0.6667, 0.6667, 0.4353], ["Ga", 0.8333, 1.0, 0.4353], ["Ga", 0.6667, 0.1667, 0.4353], ["Ga", 0.8333, 0.5, 0.4353], ["Ga", 0.0, 0.8333, 0.4353], ["Ga", 1.0, 0.3333, 0.4353], ["N", 0.0, 0.5, 0.4216], ["N", 0.1667, 0.8333, 0.4216], ["N", 0.0, 0.0, 0.4216], ["N", 0.1667, 0.3333, 0.4216], ["N", 0.3333, 0.6667, 0.4216], ["N", 0.3333, 0.1667, 0.4216], ["N", 0.5, 0.5, 0.4216], ["N", 0.6667, 0.8333, 0.4216], ["N", 0.5, 0.0, 0.4216], ["N", 0.6667, 0.3333, 0.4216], ["N", 0.8333, 0.6667, 0.4216], ["N", 0.8333, 0.1667, 0.4216], ["Ga", 0.0, 0.5, 0.3795], ["Ga", 0.1667, 0.8333, 0.3795], ["Ga", 0.0, 0.0, 0.3795], ["Ga", 0.1667, 0.3333, 0.3795], ["Ga", 0.3333, 0.6667, 0.3795], ["Ga", 0.3333, 0.1667, 0.3795], ["Ga", 0.5, 0.5, 0.3795], ["Ga", 0.6667, 0.8333, 0.3795], ["Ga", 0.5, 0.0, 0.3795], ["Ga", 0.6667, 0.3333, 0.3795], ["Ga", 0.8333, 0.6667, 0.3795], ["Ga", 0.8333, 0.1667, 0.3795], ["N", 0.1667, 0.6667, 0.3658], ["N", 0.3333, 1.0, 0.3658], ["N", 0.1667, 0.1667, 0.3658], ["N", 0.3333, 0.5, 0.3658], ["N", 0.5, 0.8333, 0.3658], ["N", 0.5, 0.3333, 0.3658], ["N", 0.6667, 0.6667, 0.3658], ["N", 0.8333, 1.0, 0.3658], ["N", 0.6667, 0.1667, 0.3658], ["N", 0.8333, 0.5, 0.3658], ["N", 0.0, 0.8333, 0.3658], ["N", 1.0, 0.3333, 0.3658], ["H", 0.3333, 1.0, 0.3439], ["H", 0.1667, 0.1667, 0.3439], ["H", 0.3333, 0.5, 0.3439], ["H", 0.5, 0.8333, 0.3439], ["H", 0.6667, 0.6667, 0.3439], ["H", 0.6667, 0.1667, 0.3439], ["H", 0.8333, 0.5, 0.3439], ["H", 0.0, 0.8333, 0.3439], ["H", 1.0, 0.3333, 0.3439], ["Ga", 0.005, 0.5008, 0.9986], ["Ga", 0.1753, 0.8341, 0.0002], ["Ga", 0.0038, 0.0001, 0.0011], ["Ga", 0.1686, 0.3322, 0.9992], ["Ga", 0.3392, 0.6688, 0.0012], ["Ga", 0.3383, 0.1678, 0.9995], ["Ga", 0.5047, 0.5001, 0.9997], ["Ga", 0.6657, 0.8309, 0.0], ["Ga", 0.5048, 0.0008, 0.0002], ["Ga", 0.673, 0.3379, 0.0013], ["Ga", 0.8354, 0.6687, 0.9984], ["Ga", 0.8362, 0.1694, 0.9995], ["N", 0.1689, 0.6657, 0.0137], ["N", 0.3382, 0.0031, 0.0141], ["N", 0.1716, 0.168, 0.0137], ["N", 0.3366, 0.4984, 0.0129], ["N", 0.5035, 0.8337, 0.0149], ["N", 0.5034, 0.3335, 0.0136], ["N", 0.6694, 0.6659, 0.0142], ["N", 0.8347, 0.0002, 0.0126], ["N", 0.6712, 0.1697, 0.0136], ["N", 0.8407, 0.5053, 0.0131], ["N", 0.0045, 0.8326, 0.0128], ["N", 0.0034, 0.3345, 0.0137], ["Ga", 0.1665, 0.6662, 0.0557], ["Ga", 0.3341, 0.0007, 0.0557], ["Ga", 0.1679, 0.1674, 0.0556], ["Ga", 0.3338, 0.4995, 0.0554], ["Ga", 0.5006, 0.8334, 0.0561], ["Ga", 0.5001, 0.3333, 0.0557], ["Ga", 0.6671, 0.6664, 0.0557], ["Ga", 0.8331, 0.0, 0.0554], ["Ga", 0.6673, 0.1668, 0.0557], ["Ga", 0.8351, 0.5015, 0.0553], ["Ga", 0.0004, 0.8326, 0.0553], ["Ga", 0.0006, 0.3338, 0.0555], ["N", 0.0, 0.5, 0.0695], ["N", 0.1667, 0.8333, 0.0695], ["N", 0.0, 0.0, 0.0695], ["N", 0.1667, 0.3333, 0.0695], ["N", 0.3333, 0.6667, 0.0695], ["N", 0.3333, 0.1667, 0.0695], ["N", 0.5, 0.5, 0.0695], ["N", 0.6667, 0.8333, 0.0695], ["N", 0.5, 0.0, 0.0695], ["N", 0.6667, 0.3333, 0.0695], ["N", 0.8333, 0.6667, 0.0695], ["N", 0.8333, 0.1667, 0.0695], ["Ga", 0.0, 0.5, 0.1116], ["Ga", 0.1667, 0.8333, 0.1116], ["Ga", 0.0, 0.0, 0.1116], ["Ga", 0.1667, 0.3333, 0.1116], ["Ga", 0.3333, 0.6667, 0.1116], ["Ga", 0.3333, 0.1667, 0.1116], ["Ga", 0.5, 0.5, 0.1116], ["Ga", 0.6667, 0.8333, 0.1116], ["Ga", 0.5, 0.0, 0.1116], ["Ga", 0.6667, 0.3333, 0.1116], ["Ga", 0.8333, 0.6667, 0.1116], ["Ga", 0.8333, 0.1667, 0.1116], ["N", 0.1667, 0.6667, 0.1253], ["N", 0.3333, 1.0, 0.1253], ["N", 0.1667, 0.1667, 0.1253], ["N", 0.3333, 0.5, 0.1253], ["N", 0.5, 0.8333, 0.1253], ["N", 0.5, 0.3333, 0.1253], ["N", 0.6667, 0.6667, 0.1253], ["N", 0.8333, 1.0, 0.1253], ["N", 0.6667, 0.1667, 0.1253], ["N", 0.8333, 0.5, 0.1253], ["N", 0.0, 0.8333, 0.1253], ["N", 1.0, 0.3333, 0.1253], ["Ga", 0.1667, 0.6667, 0.1674], ["Ga", 0.3333, 1.0, 0.1674], ["Ga", 0.1667, 0.1667, 0.1674], ["Ga", 0.3333, 0.5, 0.1674], ["Ga", 0.5, 0.8333, 0.1674], ["Ga", 0.5, 0.3333, 0.1674], ["Ga", 0.6667, 0.6667, 0.1674], ["Ga", 0.8333, 1.0, 0.1674], ["Ga", 0.6667, 0.1667, 0.1674], ["Ga", 0.8333, 0.5, 0.1674], ["Ga", 0.0, 0.8333, 0.1674], ["Ga", 1.0, 0.3333, 0.1674], ["N", 0.0, 0.5, 0.1811], ["N", 0.1667, 0.8333, 0.1811], ["N", 0.0, 0.0, 0.1811], ["N", 0.1667, 0.3333, 0.1811], ["N", 0.3333, 0.6667, 0.1811], ["N", 0.3333, 0.1667, 0.1811], ["N", 0.5, 0.5, 0.1811], ["N", 0.6667, 0.8333, 0.1811], ["N", 0.5, 0.0, 0.1811], ["N", 0.6667, 0.3333, 0.1811], ["N", 0.8333, 0.6667, 0.1811], ["N", 0.8333, 0.1667, 0.1811], ["Ga", 0.0, 0.5, 0.2232], ["Ga", 0.1667, 0.8333, 0.2232], ["Ga", 0.0, 0.0, 0.2232], ["Ga", 0.1667, 0.3333, 0.2232], ["Ga", 0.3333, 0.6667, 0.2232], ["Ga", 0.3333, 0.1667, 0.2232], ["Ga", 0.5, 0.5, 0.2232], ["Ga", 0.6667, 0.8333, 0.2232], ["Ga", 0.5, 0.0, 0.2232], ["Ga", 0.6667, 0.3333, 0.2232], ["Ga", 0.8333, 0.6667, 0.2232], ["Ga", 0.8333, 0.1667, 0.2232], ["N", 0.1667, 0.6667, 0.2369], ["N", 0.3333, 1.0, 0.2369], ["N", 0.1667, 0.1667, 0.2369], ["N", 0.3333, 0.5, 0.2369], ["N", 0.5, 0.8333, 0.2369], ["N", 0.5, 0.3333, 0.2369], ["N", 0.6667, 0.6667, 0.2369], ["N", 0.8333, 1.0, 0.2369], ["N", 0.6667, 0.1667, 0.2369], ["N", 0.8333, 0.5, 0.2369], ["N", 0.0, 0.8333, 0.2369], ["N", 1.0, 0.3333, 0.2369], ["H", 0.3333, 1.0, 0.2588], ["H", 0.1667, 0.1667, 0.2588], ["H", 0.3333, 0.5, 0.2588], ["H", 0.5, 0.8333, 0.2588], ["H", 0.6667, 0.6667, 0.2588], ["H", 0.6667, 0.1667, 0.2588], ["H", 0.8333, 0.5, 0.2588], ["H", 0.0, 0.8333, 0.2588], ["H", 1.0, 0.3333, 0.2588], ["O", 0.3629, 0.3948, 0.8618], ["Ti", 0.4891, 0.0941, 0.8912], ["O", 0.689, 0.3583, 0.9611], ["O", 0.819, 0.8072, 0.8083], ["Ti", 0.6646, 0.665, 0.9417], ["O", 0.896, 0.4375, 0.778], ["O", 0.3498, 0.5001, 0.9132], ["Hf", 0.1334, 0.3292, 0.7813], ["O", 0.6625, 0.3655, 0.7259], ["O", 0.7884, 0.0481, 0.6938], ["O", 0.862, 0.5512, 0.7003], ["O", 0.6855, 0.8957, 0.6419], ["Hf", 0.372, 0.8451, 0.9349], ["O", 0.8607, 0.904, 0.8718], ["Ti", 0.4775, 0.5442, 0.887], ["O", 0.8111, 0.2555, 0.7342], ["O", 0.0639, 0.7438, 0.8055], ["Hf", 0.7203, 0.7513, 0.8441], ["O", 0.5678, 0.5834, 0.7248], ["O", 0.0138, 0.5321, 0.6436], ["O", 0.1344, 0.4921, 0.8048], ["O", 0.3477, 0.1746, 0.9585], ["Hf", 0.74, 0.5817, 0.7346], ["Ti", 0.985, 0.8485, 0.8791], ["O", 0.4992, 0.1307, 0.7524], ["O", 0.1677, 0.4954, 0.8608], ["O", 0.1266, 0.1128, 0.9099], ["Hf", 0.314, 0.1318, 0.7709], ["O", 0.8574, 0.6772, 0.6414], ["O", 0.0396, 0.8686, 0.6875], ["O", 0.4092, 0.3057, 0.7447], ["Hf", 0.5174, 0.3215, 0.9349], ["O", 0.1729, 0.3711, 0.641], ["O", 0.9413, 0.1847, 0.8051], ["O", 0.8257, 0.0526, 0.9105], ["O", 0.6431, 0.1989, 0.6856], ["Ti", 0.7986, 0.3413, 0.7037], ["O", 0.6243, 0.5301, 0.8419], ["O", 0.3231, 0.9746, 0.912], ["O", 0.1086, 0.9932, 0.7803], ["O", 0.4021, 0.2981, 0.692], ["Hf", 0.7555, 0.4656, 0.8673], ["O", 0.5346, 0.9444, 0.9012], ["O", 0.147, 0.9526, 0.8567], ["O", 0.2655, 0.2667, 0.7932], ["O", 0.6946, 0.9441, 0.8471], ["O", 0.2331, 0.6754, 0.9116], ["Hf", 0.8303, 0.3401, 0.9357], ["Hf", 0.1739, 0.9884, 0.9372], ["O", 0.1067, 0.159, 0.6901], ["Hf", 0.1695, 0.517, 0.6689], ["O", 0.6389, 0.7395, 0.9031], ["O", 0.6063, 0.2543, 0.8598], ["Hf", 0.6838, 0.307, 0.7697], ["Ti", 0.3137, 0.8556, 0.6625], ["O", 0.6671, 0.1638, 0.8066], ["O", 0.5193, 0.2802, 0.7978], ["O", 0.9001, 0.7566, 0.7505], ["Ti", 0.3869, 0.4392, 0.7255], ["Ti", 0.5084, 0.1501, 0.8278], ["O", 0.0216, 0.3335, 0.9126], ["Hf", 0.9879, 0.6823, 0.6699], ["Hf", 0.9666, 0.1947, 0.7109], ["O", 0.8518, 0.1876, 0.9593], ["Ti", 0.0274, 0.3269, 0.8717], ["O", 0.29, 0.7498, 0.8297], ["Hf", 0.4753, 0.1849, 0.7126], ["Hf", 0.4418, 0.3938, 0.8208], ["O", 0.1525, 0.3256, 0.9593], ["Ti", 0.312, 0.5989, 0.8361], ["Ti", 0.3177, 0.3366, 0.6618], ["O", 0.6035, 0.4891, 0.9051], ["O", 0.0211, 0.8311, 0.9149], ["O", 0.3185, 0.6837, 0.6427], ["O", 0.4929, 0.976, 0.6435], ["O", 0.62, 0.2169, 0.9173], ["O", 0.3603, 0.1946, 0.8377], ["O", 0.269, 0.1658, 0.6426], ["O", 0.5259, 0.4911, 0.9593], ["O", 0.3449, 0.0014, 0.8016], ["Ti", 0.6913, 0.0406, 0.6619], ["O", 0.2689, 0.4522, 0.7497], ["O", 0.0268, 0.0176, 0.9612], ["Ti", 0.1788, 0.0392, 0.6928], ["O", 0.8138, 0.6777, 0.9588], ["O", 0.8827, 0.479, 0.8365], ["O", 0.3446, 0.0111, 0.6843], ["O", 0.8557, 0.4507, 0.9007], ["O", 0.8589, 0.6829, 0.863], ["O", 0.6992, 0.4966, 0.7721], ["Ti", 0.2444, 0.8837, 0.8296], ["Ti", 0.7946, 0.123, 0.8267], ["O", 0.8118, 0.1822, 0.6401], ["O", 0.4618, 0.4572, 0.6406], ["O", 0.6429, 0.7899, 0.9612], ["O", 0.989, 0.3718, 0.6917], ["O", 0.0048, 0.4863, 0.958], ["O", 0.2959, 0.4624, 0.6901], ["O", 0.3838, 0.5314, 0.8093], ["O", 0.2082, 0.8543, 0.9608], ["O", 0.3265, 0.6671, 0.9617], ["O", 0.8513, 0.239, 0.8573], ["Hf", 0.1926, 0.5161, 0.9346], ["O", 0.1731, 0.8388, 0.6402], ["Ti", 0.6894, 0.9242, 0.89], ["Ti", 0.9669, 0.8253, 0.7854], ["Ti", 0.999, 0.5417, 0.8064], ["O", 0.2496, 0.0596, 0.7288], ["O", 0.4906, 0.6727, 0.857], ["O", 0.5066, 0.979, 0.9622], ["O", 0.0866, 0.2141, 0.8603], ["Hf", 0.2419, 0.1799, 0.8714], ["O", 0.0295, 0.2011, 0.7496], ["Hf", 0.9981, 0.155, 0.9365], ["O", 0.187, 0.7014, 0.6854], ["O", 0.4037, 0.2161, 0.8986], ["O", 0.4149, 0.0003, 0.8538]]}, "structure_after_r2scan": {"lattice_angstrom": [[9.567, 5.524, 0.0], [-9.567, 5.524, 0.0], [0.0, 0.0, 46.554]], "sites_fractional": [["Ga", 0.9992, 0.5038, 0.6048], ["Ga", 0.1653, 0.8332, 0.6011], ["Ga", 0.9992, 0.0028, 0.5963], ["Ga", 0.1644, 0.3393, 0.6024], ["Ga", 0.3319, 0.6688, 0.604], ["Ga", 0.3242, 0.1643, 0.6054], ["Ga", 0.4955, 0.4997, 0.6036], ["Ga", 0.6644, 0.8376, 0.6053], ["Ga", 0.4965, 0.9959, 0.6042], ["Ga", 0.6632, 0.3324, 0.5963], ["Ga", 0.8296, 0.6676, 0.6043], ["Ga", 0.8337, 0.1708, 0.6027], ["N", 0.1641, 0.6667, 0.5884], ["N", 0.3329, 0.0035, 0.5898], ["N", 0.1642, 0.1715, 0.5882], ["N", 0.3328, 0.5037, 0.5886], ["N", 0.4986, 0.8333, 0.589], ["N", 0.4941, 0.3299, 0.5894], ["N", 0.6638, 0.6689, 0.5907], ["N", 0.8321, 0.0027, 0.5887], ["N", 0.6618, 0.1639, 0.5889], ["N", 0.8311, 0.5007, 0.5892], ["N", 0.998, 0.8345, 0.5886], ["N", 0.9971, 0.3376, 0.5891], ["Ga", 0.1669, 0.666, 0.5471], ["Ga", 0.3342, 0.0011, 0.5477], ["Ga", 0.1679, 0.169, 0.5463], ["Ga", 0.3335, 0.5015, 0.5472], ["Ga", 0.4993, 0.8326, 0.5475], ["Ga", 0.4974, 0.3329, 0.5468], ["Ga", 0.666, 0.6674, 0.5482], ["Ga", 0.8314, 0.9999, 0.5465], ["Ga", 0.6654, 0.1644, 0.5466], ["Ga", 0.8354, 0.5016, 0.5468], ["Ga", 0.9999, 0.8322, 0.5463], ["Ga", 0.0, 0.3346, 0.5474], ["N", 0.0, 0.5, 0.5331], ["N", 0.1667, 0.8333, 0.5331], ["N", 0.0, 0.0, 0.5331], ["N", 0.1667, 0.3333, 0.5331], ["N", 0.3333, 0.6667, 0.5331], ["N", 0.3333, 0.1667, 0.5331], ["N", 0.5, 0.5, 0.5331], ["N", 0.6667, 0.8333, 0.5331], ["N", 0.5, 0.0, 0.5331], ["N", 0.6667, 0.3333, 0.5331], ["N", 0.8333, 0.6667, 0.5331], ["N", 0.8333, 0.1667, 0.5331], ["Ga", 0.0, 0.5, 0.4911], ["Ga", 0.1667, 0.8333, 0.4911], ["Ga", 0.0, 0.0, 0.4911], ["Ga", 0.1667, 0.3333, 0.4911], ["Ga", 0.3333, 0.6667, 0.4911], ["Ga", 0.3333, 0.1667, 0.4911], ["Ga", 0.5, 0.5, 0.4911], ["Ga", 0.6667, 0.8333, 0.4911], ["Ga", 0.5, 0.0, 0.4911], ["Ga", 0.6667, 0.3333, 0.4911], ["Ga", 0.8333, 0.6667, 0.4911], ["Ga", 0.8333, 0.1667, 0.4911], ["N", 0.1667, 0.6667, 0.4774], ["N", 0.3333, 1.0, 0.4774], ["N", 0.1667, 0.1667, 0.4774], ["N", 0.3333, 0.5, 0.4774], ["N", 0.5, 0.8333, 0.4774], ["N", 0.5, 0.3333, 0.4774], ["N", 0.6667, 0.6667, 0.4774], ["N", 0.8333, 1.0, 0.4774], ["N", 0.6667, 0.1667, 0.4774], ["N", 0.8333, 0.5, 0.4774], ["N", 0.0, 0.8333, 0.4774], ["N", 1.0, 0.3333, 0.4774], ["Ga", 0.1667, 0.6667, 0.4353], ["Ga", 0.3333, 1.0, 0.4353], ["Ga", 0.1667, 0.1667, 0.4353], ["Ga", 0.3333, 0.5, 0.4353], ["Ga", 0.5, 0.8333, 0.4353], ["Ga", 0.5, 0.3333, 0.4353], ["Ga", 0.6667, 0.6667, 0.4353], ["Ga", 0.8333, 1.0, 0.4353], ["Ga", 0.6667, 0.1667, 0.4353], ["Ga", 0.8333, 0.5, 0.4353], ["Ga", 0.0, 0.8333, 0.4353], ["Ga", 1.0, 0.3333, 0.4353], ["N", 0.0, 0.5, 0.4216], ["N", 0.1667, 0.8333, 0.4216], ["N", 0.0, 0.0, 0.4216], ["N", 0.1667, 0.3333, 0.4216], ["N", 0.3333, 0.6667, 0.4216], ["N", 0.3333, 0.1667, 0.4216], ["N", 0.5, 0.5, 0.4216], ["N", 0.6667, 0.8333, 0.4216], ["N", 0.5, 0.0, 0.4216], ["N", 0.6667, 0.3333, 0.4216], ["N", 0.8333, 0.6667, 0.4216], ["N", 0.8333, 0.1667, 0.4216], ["Ga", 0.0, 0.5, 0.3795], ["Ga", 0.1667, 0.8333, 0.3795], ["Ga", 0.0, 0.0, 0.3795], ["Ga", 0.1667, 0.3333, 0.3795], ["Ga", 0.3333, 0.6667, 0.3795], ["Ga", 0.3333, 0.1667, 0.3795], ["Ga", 0.5, 0.5, 0.3795], ["Ga", 0.6667, 0.8333, 0.3795], ["Ga", 0.5, 0.0, 0.3795], ["Ga", 0.6667, 0.3333, 0.3795], ["Ga", 0.8333, 0.6667, 0.3795], ["Ga", 0.8333, 0.1667, 0.3795], ["N", 0.1667, 0.6667, 0.3658], ["N", 0.3333, 1.0, 0.3658], ["N", 0.1667, 0.1667, 0.3658], ["N", 0.3333, 0.5, 0.3658], ["N", 0.5, 0.8333, 0.3658], ["N", 0.5, 0.3333, 0.3658], ["N", 0.6667, 0.6667, 0.3658], ["N", 0.8333, 1.0, 0.3658], ["N", 0.6667, 0.1667, 0.3658], ["N", 0.8333, 0.5, 0.3658], ["N", 0.0, 0.8333, 0.3658], ["N", 1.0, 0.3333, 0.3658], ["H", 0.3333, 1.0, 0.3439], ["H", 0.1667, 0.1667, 0.3439], ["H", 0.3333, 0.5, 0.3439], ["H", 0.5, 0.8333, 0.3439], ["H", 0.6667, 0.6667, 0.3439], ["H", 0.6667, 0.1667, 0.3439], ["H", 0.8333, 0.5, 0.3439], ["H", 0.0, 0.8333, 0.3439], ["H", 1.0, 0.3333, 0.3439], ["Ga", 0.0028, 0.4978, 0.9985], ["Ga", 0.1736, 0.8313, 0.0004], ["Ga", 0.0027, 0.9979, 0.0011], ["Ga", 0.1669, 0.3299, 0.9991], ["Ga", 0.3369, 0.6654, 0.001], ["Ga", 0.3368, 0.1651, 0.9996], ["Ga", 0.5032, 0.4969, 0.9998], ["Ga", 0.6629, 0.8267, 0.9997], ["Ga", 0.5029, 0.9977, 0.0003], ["Ga", 0.6713, 0.335, 0.0012], ["Ga", 0.8335, 0.6662, 0.9985], ["Ga", 0.835, 0.1663, 0.9994], ["N", 0.1672, 0.6626, 0.0137], ["N", 0.3368, 0.0005, 0.0143], ["N", 0.1703, 0.1661, 0.0137], ["N", 0.3355, 0.4959, 0.0129], ["N", 0.5015, 0.8302, 0.0149], ["N", 0.5023, 0.3308, 0.0138], ["N", 0.6679, 0.6631, 0.0143], ["N", 0.8326, 0.9966, 0.0125], ["N", 0.6701, 0.167, 0.0137], ["N", 0.839, 0.5028, 0.013], ["N", 0.0029, 0.8303, 0.0129], ["N", 0.0019, 0.3321, 0.0138], ["Ga", 0.1662, 0.6657, 0.0556], ["Ga", 0.334, 0.0005, 0.0557], ["Ga", 0.1677, 0.1673, 0.0556], ["Ga", 0.3336, 0.4992, 0.0553], ["Ga", 0.5003, 0.833, 0.056], ["Ga", 0.5, 0.3329, 0.0557], ["Ga", 0.6669, 0.6662, 0.0556], ["Ga", 0.8326, 0.9995, 0.0552], ["Ga", 0.6671, 0.1665, 0.0556], ["Ga", 0.8349, 0.5013, 0.0552], ["Ga", 0.0001, 0.8323, 0.0553], ["Ga", 0.0004, 0.3336, 0.0554], ["N", 0.0, 0.5, 0.0695], ["N", 0.1667, 0.8333, 0.0695], ["N", 0.0, 0.0, 0.0695], ["N", 0.1667, 0.3333, 0.0695], ["N", 0.3333, 0.6667, 0.0695], ["N", 0.3333, 0.1667, 0.0695], ["N", 0.5, 0.5, 0.0695], ["N", 0.6667, 0.8333, 0.0695], ["N", 0.5, 0.0, 0.0695], ["N", 0.6667, 0.3333, 0.0695], ["N", 0.8333, 0.6667, 0.0695], ["N", 0.8333, 0.1667, 0.0695], ["Ga", 0.0, 0.5, 0.1116], ["Ga", 0.1667, 0.8333, 0.1116], ["Ga", 0.0, 0.0, 0.1116], ["Ga", 0.1667, 0.3333, 0.1116], ["Ga", 0.3333, 0.6667, 0.1116], ["Ga", 0.3333, 0.1667, 0.1116], ["Ga", 0.5, 0.5, 0.1116], ["Ga", 0.6667, 0.8333, 0.1116], ["Ga", 0.5, 0.0, 0.1116], ["Ga", 0.6667, 0.3333, 0.1116], ["Ga", 0.8333, 0.6667, 0.1116], ["Ga", 0.8333, 0.1667, 0.1116], ["N", 0.1667, 0.6667, 0.1253], ["N", 0.3333, 1.0, 0.1253], ["N", 0.1667, 0.1667, 0.1253], ["N", 0.3333, 0.5, 0.1253], ["N", 0.5, 0.8333, 0.1253], ["N", 0.5, 0.3333, 0.1253], ["N", 0.6667, 0.6667, 0.1253], ["N", 0.8333, 1.0, 0.1253], ["N", 0.6667, 0.1667, 0.1253], ["N", 0.8333, 0.5, 0.1253], ["N", 0.0, 0.8333, 0.1253], ["N", 1.0, 0.3333, 0.1253], ["Ga", 0.1667, 0.6667, 0.1674], ["Ga", 0.3333, 1.0, 0.1674], ["Ga", 0.1667, 0.1667, 0.1674], ["Ga", 0.3333, 0.5, 0.1674], ["Ga", 0.5, 0.8333, 0.1674], ["Ga", 0.5, 0.3333, 0.1674], ["Ga", 0.6667, 0.6667, 0.1674], ["Ga", 0.8333, 1.0, 0.1674], ["Ga", 0.6667, 0.1667, 0.1674], ["Ga", 0.8333, 0.5, 0.1674], ["Ga", 0.0, 0.8333, 0.1674], ["Ga", 1.0, 0.3333, 0.1674], ["N", 0.0, 0.5, 0.1811], ["N", 0.1667, 0.8333, 0.1811], ["N", 0.0, 0.0, 0.1811], ["N", 0.1667, 0.3333, 0.1811], ["N", 0.3333, 0.6667, 0.1811], ["N", 0.3333, 0.1667, 0.1811], ["N", 0.5, 0.5, 0.1811], ["N", 0.6667, 0.8333, 0.1811], ["N", 0.5, 0.0, 0.1811], ["N", 0.6667, 0.3333, 0.1811], ["N", 0.8333, 0.6667, 0.1811], ["N", 0.8333, 0.1667, 0.1811], ["Ga", 0.0, 0.5, 0.2232], ["Ga", 0.1667, 0.8333, 0.2232], ["Ga", 0.0, 0.0, 0.2232], ["Ga", 0.1667, 0.3333, 0.2232], ["Ga", 0.3333, 0.6667, 0.2232], ["Ga", 0.3333, 0.1667, 0.2232], ["Ga", 0.5, 0.5, 0.2232], ["Ga", 0.6667, 0.8333, 0.2232], ["Ga", 0.5, 0.0, 0.2232], ["Ga", 0.6667, 0.3333, 0.2232], ["Ga", 0.8333, 0.6667, 0.2232], ["Ga", 0.8333, 0.1667, 0.2232], ["N", 0.1667, 0.6667, 0.2369], ["N", 0.3333, 1.0, 0.2369], ["N", 0.1667, 0.1667, 0.2369], ["N", 0.3333, 0.5, 0.2369], ["N", 0.5, 0.8333, 0.2369], ["N", 0.5, 0.3333, 0.2369], ["N", 0.6667, 0.6667, 0.2369], ["N", 0.8333, 1.0, 0.2369], ["N", 0.6667, 0.1667, 0.2369], ["N", 0.8333, 0.5, 0.2369], ["N", 0.0, 0.8333, 0.2369], ["N", 1.0, 0.3333, 0.2369], ["H", 0.3333, 1.0, 0.2588], ["H", 0.1667, 0.1667, 0.2588], ["H", 0.3333, 0.5, 0.2588], ["H", 0.5, 0.8333, 0.2588], ["H", 0.6667, 0.6667, 0.2588], ["H", 0.6667, 0.1667, 0.2588], ["H", 0.8333, 0.5, 0.2588], ["H", 0.0, 0.8333, 0.2588], ["H", 1.0, 0.3333, 0.2588], ["O", 0.3602, 0.3815, 0.8621], ["Ti", 0.4877, 0.0845, 0.8911], ["O", 0.6854, 0.3492, 0.9612], ["O", 0.8173, 0.7977, 0.8084], ["Ti", 0.6583, 0.6547, 0.9415], ["O", 0.891, 0.4194, 0.7795], ["O", 0.3438, 0.4927, 0.9134], ["Hf", 0.1365, 0.3232, 0.7817], ["O", 0.6604, 0.3561, 0.7256], ["O", 0.7835, 0.0394, 0.6945], ["O", 0.8619, 0.5437, 0.7004], ["O", 0.6846, 0.8886, 0.6426], ["Hf", 0.372, 0.8376, 0.9348], ["O", 0.8579, 0.8917, 0.8722], ["Ti", 0.4701, 0.5344, 0.8869], ["O", 0.8096, 0.248, 0.734], ["O", 0.0557, 0.73, 0.8062], ["Hf", 0.7176, 0.7392, 0.8437], ["O", 0.5654, 0.5723, 0.725], ["O", 0.0124, 0.5253, 0.6439], ["O", 0.137, 0.4882, 0.8046], ["O", 0.3466, 0.168, 0.959], ["Hf", 0.7383, 0.5723, 0.7345], ["Ti", 0.9816, 0.8352, 0.879], ["O", 0.4975, 0.1176, 0.7518], ["O", 0.1667, 0.4825, 0.8606], ["O", 0.1294, 0.1093, 0.9107], ["Hf", 0.3117, 0.1184, 0.7711], ["O", 0.854, 0.6697, 0.642], ["O", 0.037, 0.8605, 0.6882], ["O", 0.4104, 0.2946, 0.7449], ["Hf", 0.5142, 0.3131, 0.9347], ["O", 0.1725, 0.3646, 0.6412], ["O", 0.9486, 0.1858, 0.8079], ["O", 0.8227, 0.0379, 0.9119], ["O", 0.6409, 0.1888, 0.6859], ["Ti", 0.7967, 0.334, 0.7034], ["O", 0.6221, 0.5168, 0.8412], ["O", 0.3232, 0.9678, 0.9128], ["O", 0.108, 0.9789, 0.7817], ["O", 0.3933, 0.2852, 0.6923], ["Hf", 0.7543, 0.4544, 0.8664], ["O", 0.5341, 0.9373, 0.9011], ["O", 0.1445, 0.9424, 0.8571], ["O", 0.2615, 0.2511, 0.7931], ["O", 0.6906, 0.9265, 0.8465], ["O", 0.2281, 0.6708, 0.9116], ["Hf", 0.8254, 0.3304, 0.9354], ["Hf", 0.1728, 0.9813, 0.9371], ["O", 0.1014, 0.1496, 0.6914], ["Hf", 0.1671, 0.5091, 0.6694], ["O", 0.6328, 0.7316, 0.903], ["O", 0.6042, 0.2435, 0.8598], ["Hf", 0.6819, 0.2954, 0.7695], ["Ti", 0.3121, 0.8486, 0.6627], ["O", 0.6666, 0.1527, 0.8069], ["O", 0.5171, 0.2669, 0.7976], ["O", 0.897, 0.7478, 0.7501], ["Ti", 0.3857, 0.426, 0.7252], ["Ti", 0.5066, 0.1379, 0.8276], ["O", 0.0151, 0.3257, 0.912], ["Hf", 0.9865, 0.6766, 0.6702], ["Hf", 0.9617, 0.1863, 0.7123], ["O", 0.8512, 0.1813, 0.9595], ["Ti", 0.0177, 0.315, 0.8708], ["O", 0.2819, 0.7389, 0.831], ["Hf", 0.4737, 0.1757, 0.7128], ["Hf", 0.4381, 0.3801, 0.8208], ["O", 0.1495, 0.3216, 0.9594], ["Ti", 0.305, 0.5862, 0.8354], ["Ti", 0.3184, 0.3327, 0.6615], ["O", 0.5963, 0.4827, 0.906], ["O", 0.0183, 0.8246, 0.9152], ["O", 0.3173, 0.6782, 0.6431], ["O", 0.4918, 0.9714, 0.6438], ["O", 0.6169, 0.2076, 0.9175], ["O", 0.3572, 0.1816, 0.8377], ["O", 0.269, 0.1615, 0.6425], ["O", 0.5224, 0.4819, 0.9599], ["O", 0.345, 0.9897, 0.8014], ["Ti", 0.6906, 0.034, 0.6624], ["O", 0.2693, 0.4403, 0.7497], ["O", 0.0266, 0.0135, 0.9615], ["Ti", 0.1759, 0.0327, 0.6932], ["O", 0.8077, 0.6706, 0.9591], ["O", 0.8921, 0.4628, 0.8388], ["O", 0.3422, 0.0019, 0.6847], ["O", 0.8481, 0.4436, 0.901], ["O", 0.855, 0.6701, 0.8625], ["O", 0.7, 0.486, 0.7719], ["Ti", 0.2401, 0.8746, 0.8295], ["Ti", 0.7916, 0.1082, 0.8266], ["O", 0.8133, 0.1773, 0.641], ["O", 0.4655, 0.4554, 0.6413], ["O", 0.632, 0.7766, 0.9614], ["O", 0.9902, 0.3647, 0.6925], ["O", 0.9989, 0.4787, 0.9581], ["O", 0.2945, 0.4547, 0.69], ["O", 0.3739, 0.5115, 0.8091], ["O", 0.2046, 0.848, 0.9612], ["O", 0.3204, 0.658, 0.9617], ["O", 0.8346, 0.2083, 0.8594], ["Hf", 0.1859, 0.5098, 0.9339], ["O", 0.1708, 0.8329, 0.6406], ["Ti", 0.69, 0.9156, 0.8898], ["Ti", 0.9628, 0.8122, 0.7853], ["Ti", 0.9971, 0.5305, 0.8068], ["O", 0.2447, 0.0501, 0.729], ["O", 0.4842, 0.6577, 0.8563], ["O", 0.5031, 0.9726, 0.9625], ["O", 0.081, 0.2028, 0.8626], ["Hf", 0.2391, 0.169, 0.8715], ["O", 0.0221, 0.1927, 0.7511], ["Hf", 0.9989, 0.15, 0.9362], ["O", 0.1851, 0.6943, 0.6858], ["O", 0.4008, 0.2066, 0.8988], ["O", 0.4114, 0.9898, 0.8539]]}, "definitions": "The barrier for holes is the channel's valence edge less the insulator's, and that for electrons is the insulator's conduction edge less the channel's. By our own rule, the glass's valence edge passes over one filled level for every 20 anions, which in oxides usually puts it 0.2 to 0.7 eV under the highest, and with nitrogen can put it further. Its conduction edge passes over up to as many empty levels that are spread over fewer than ten atoms.", "run_times": ["r²SCAN and HSE06 on the channel's crystal (4 atoms): 11 s on 16 vCPUs (Intel Xeon).", "melt, quench and vibrations of the glass with PET-MAD, 6 runs (102 atoms): 2,140 to 2,190 s each on 4 vCPUs (AMD EPYC).", "r²SCAN relaxation of the glass in the DFT code, 6 runs (102 atoms): 198 to 529 s each on 16 vCPUs (AMD EPYC, Intel Xeon).", "levels of the glass in the DFT code, once with HSE06 and twice with dielectric-dependent PBE0, 6 runs (102 atoms): 435 to 1,007 s each on 16 vCPUs (AMD EPYC, Intel Xeon).", "melt and quench of the insulator on the channel with PET-MAD, 10 runs (285 atoms): 723 to 2,767 s each on 16 vCPUs (AMD EPYC, Intel Xeon).", "r²SCAN relaxation of the stack in the DFT code, 10 runs (375 atoms): 566 to 1,362 s each on 16 vCPUs (AMD EPYC, Intel Xeon)."]}